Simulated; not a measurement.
{"formula": "Ni5Ir2Ga", "space_group": "Fmmm", "property": "optical response and colour of a metal", "method": {"name": "r²SCAN", "program": "dft", "known_error": "In our tests on 21 metals, its reflectance near 633 nm missed the measured one by 4 percentage points in the median, but by 19 to 28 in copper, TiN and AuAl₂, and in an earlier test by 38 in VN."}, "notes": ["The spectrum is that of independent particles, without local fields or spin–orbit coupling. The free electrons' damping isn't calculated, but taken as 0.1 eV. The transitions between bands are smeared by 0.1 eV, and their lifetimes, which would smooth peaks and dips, are left out.", "A reflectance is a flat surface's at normal incidence, and the colour is that of its mirror reflection in daylight. They and ε are means over polarisations. The film is free-standing and has that mean ε, and the sunlight is AM1.5G. The sphere is far smaller than the wavelength, and a value for a range is a mean over photon energy.", "These are the figures of the magnetic order that is given, and can change much with that order. The plasma energy and colour can be far off if the moments are false.", "The lowest plasmon is taken as the first energy at which ε₁ rises through zero with an ε₂ under 2, or under 5 if that zero is sharp. The strongest peak of energy loss can lie far higher. Over 8 eV ε₁ often grazes zero, so the plasmon can be many eV wide, and another zero could have counted. Its energy hasn't been tested against measurement.", "The remaining notes are on the crystal's structure and ground state.", "r²SCAN can give a metal moments that are too large, or that the real one lacks, and can choose the wrong order."], "values": {"unscreened_plasma_energy_of_free_electrons_eV": 4.49, "least_unscreened_plasma_energy_over_polarisations_eV": 4.19, "polarisation_of_plasmon_and_onset": "along a", "lowest_plasmon_eV": 15.17, "interband_onset_eV": null, "reflectance_percent": {"450 nm": 62, "550 nm": 66, "633 nm": 67, "650 nm": 67}, "permittivity_at_633_nm": {"ε1": -11, "ε2": 27}, "interband_ε2": {"0.5 eV": 108, "0.75 eV": 85, "1 eV": 62, "1.25 eV": 46, "1.5 eV": 37, "2 eV": 26, "3 eV": 15, "5 eV": 5.7}, "plasmonic_quality_−ε1/ε2_at_633_nm": 0.42, "colour_CIELAB": {"L*": 85, "a*": -1, "b*": 3, "C*": 3}, "sunlight_absorbed_by_an_opaque_piece_percent": 30, "daylight_through_a_10_nm_film_percent": 17, "width_of_hyperbolic_range_eV": 0.0, "absorption_of_a_small_sphere_in_water_um2_per_um3": {"400 to 700 nm": 13, "700 to 1350 nm": 3.2}, "mean_interband_ε2_from_800_to_2500_nm": 65}, "structure": {"cell": {"a": 5.2, "b": 7.241, "c": 10.189}, "sites": [["Ni", "4a", 0, 0, 0], ["Ni", "16j", 0.25, 0.25, 0.124], ["Ir", "8i", 0, 0, 0.2451], ["Ga", "4b", 0, 0, 0.5]], "relaxed_in": "r²SCAN", "starting_structure": "a calculated one from the Alexandria database"}, "ground_state": {"method": "r²SCAN", "program": "dft", "energy_above_hull_meV_per_atom": 63, "magnetic_order": "ferromagnetic"}, "notes_on_the_results": {"notes": ["The free electrons' plasma energy is 4.49 eV (4.8 along a, 4.2 along b and 4.4 along c). The plasmon is given for light polarised along a, where the crystal conducts best. That polarisation's ε₁ first rises through zero at 5.93 eV, but with an ε₂ of 5.7 that is too damped to count as a plasmon. The lowest zero that is sharp, or has little loss, is the plasmon at 15.17 eV.", "For light polarised along a, the ε₂ of the transitions between bands is already over 1 at 0.3 eV, the lowest energy that is looked at, so no onset is given. A clear window, in which it stays under 1 just above the plasmon, is looked for only where the plasmon lies under 5 eV.", "The absorption of a small sphere of it in water has no strong, clear peak between 0.5 and 5 eV, but rises to 91 μm² per μm³ by 5 eV. The sphere's plasmon needs ε₁ near −3.5 and a small ε₂.", "From 5.93 eV to 6.81 eV, ε₁ is negative for one polarisation and positive for another. But to count as hyperbolic it has to be larger in size than ε₂ in both, and no such range is 0.05 eV wide. Within that stretch it comes nearest at 6.28 eV, where ε is −0.27 + 6.8i along a, 0.46 + 5.2i along b and −0.82 + 5.5i along c."]}, "run_times": {"this_property": ["r²SCAN single point with independent-particle optics (8 atoms, 1,024 k-points, 512-point k-mesh for the optics, 139 bands, k·p interpolation between the k-points, spin-polarised): 96 s on 16 vCPUs (AMD EPYC)."]}}